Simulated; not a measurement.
{"formula": "Mg2TiRh5B2", "space_group": "P4/mbm", "property": "surface energy and work function", "of": {"face": "(1 1 0)", "terminations": ["half a plane of Rh, with B at 0.23 Å beneath it as cut", "half a plane of Rh, with Mg2Rh2B2 at 1.41 Å beneath it as cut"]}, "method": {"name": "r²SCAN on a slab", "program": "dft", "known_error": "In our r²SCAN tests, work functions were 0.2 eV too low on average and up to 0.7 (37 faces of 16 crystals), and five elements' mean surface energies within 21% of measurement; compounds' are untested."}, "notes": ["The surface stress is rough: in our test on one face of a metal, it went from 0.8 to 1.9 N/m with the mesh and the thickness.", "The cut leaves half of one plane on each side, and a face that ends in a whole plane can have very different values.", "The cut breaks 25.7 Mg–Rh (2.76 to 2.93 Å), 15.4 Rh–Rh (2.75 to 3.02 Å), 10.3 Mg–B (2.86 Å), 10.3 Rh–B (2.16 to 2.20 Å) and 5.1 Ti–Rh (2.59 Å) bonds per nm², for the two new faces together.", "The slab's two sides differ, so its energy and stress are their means, and any pair of numbers is in the order of the terminations.", "The slab is bare and stoichiometric. A learned potential (PET-OMat) chose its cut and starting positions, from which r²SCAN relaxed it, with its middle held. A reconstruction may have been missed, and no other thickness was tried."], "structure": {"cell": {"a": 9.388, "c": 2.936}, "sites": [["Mg", "4g", 0.1764, 0.6764, 0], ["Ti", "2a", 0, 0, 0], ["Rh", "2c", 0, 0.5, 0.5], ["Rh", "8j", 0.071, 0.2163, 0.5], ["B", "4g", 0.3764, 0.8764, 0]], "relaxed_in": "r²SCAN", "starting_structure": "a calculated one from the Materials Cloud three-dimensional crystals database, as copied in the data set Massive Atomic Diversity", "slab": {"atoms": 40, "thickness_A": 13.3, "surface_cell": {"a": 2.94, "b": 13.28, "gamma": 90.0}}}, "values": {"mean_surface_energy_J_per_m2": 2.17, "work_function_eV": [4.34, 4.16], "mean_tensile_surface_stress_averaged_over_directions_N_per_m": 0.7, "outer_atoms_move_out_from_slab_middle_A": [{"Rh": -0.23}, {"Rh": -0.18}]}, "ground_state": {"method": "r²SCAN", "program": "dft", "energy_above_hull_meV_per_atom": 2, "magnetic_order": "none"}, "notes_on_the_results": {"notes": ["Another cut of this face gives 2.25 J/m², as the mean of its two sides.", "Another cut of this face gives 2.33 J/m²."]}, "run_times": {"this_property": ["The learned potential PET-OMat, first guess at the structure, which DFT may not use (20 atoms): 8 s on 4 vCPUs (AMD EPYC).", "The learned potential PET-OMat, screening and relaxations of candidate slabs, 3 runs (at most 112 atoms): from 59 s (1 face) to 3.1 min (9 faces) on 16 vCPUs (AMD EPYC), summing to 6.2 min.", "r²SCAN relaxation in a fixed cell, 7 runs (cell with vacuum): from 59 s (40 atoms, 39 k-points, 5 steps) to 5.8 min (60 atoms, 26 k-points, 5 steps) on 16 vCPUs (Intel Xeon), summing to 18 min.", "r²SCAN single point, 11 runs: from 28 s (20 atoms, 950 k-points) to 3.5 min (60 atoms, 57 k-points, cell with vacuum) on 16 vCPUs (Intel Xeon), summing to 19 min.", "Together these used 11 vCPU-hours.", "These runs were for 7 cuts of its faces together."]}}